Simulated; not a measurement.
{"formula": "Cu", "space_group": "P6_3/mmc", "property": "phonon-limited electrical resistivity", "method": {"name": "Harmonic phonons and their coupling to the electrons by linear response in r²SCAN, without spin–orbit coupling, and then the Boltzmann equation, whose result our own script scales to the converged plasma energy", "program": "dft", "known_error": "In our tests it gave 0.8 to 1.4 times the measured resistivities of 15 elements, and over twice that of Cd."}, "notes": ["The mesh of phonons stands for a supercell 13 Å wide. The electrons' smearing of 0.4 eV, with which the phonons were calculated, can hide a weak charge-density wave. For the sums over the Fermi surface, the phonons and their coupling were interpolated onto a much denser mesh.", "The resistivity that is given without an axis is the inverse of the conductivity's mean over directions, the mean free path is a mean too, and the plasma energy a root mean square.", "In our tests on 20 superconductors, λ in r²SCAN was typically 1.5 times the value inferred from experiment."], "caution": "Some of these results are doubtful; see the notes after them.", "structure": {"cell": {"a": 2.528, "c": 8.272}, "sites": [["Cu", "2a", 0, 0, 0], ["Cu", "2c", "1/3", "2/3", 0.25]], "relaxed_in": "r²SCAN", "starting_structure": "a calculated one from the Alexandria database"}, "values": {"resistivity_300K_microohm_cm": 2.0, "resistivity_by_axis_300K_microohm_cm": {"a": 2.0, "c": 1.9}, "resistivity_rise_300K_percent_per_K": 0.37, "resistivity_77K_microohm_cm": 0.28, "resistivity_of_8nm_wire_along_best_of_three_axes_300K_microohm_cm": 7.5, "current_weighted_mean_free_path_300K_nm": 36, "drude_lifetime_300K_fs": 31, "electronic_thermal_conductivity_by_wiedemann_franz_300K_W_per_m_K": 370, "plasma_energy_eV": 8.9, "plasma_energy_by_axis_eV": {"a": 8.9, "c": 8.9}, "root_mean_square_fermi_speed_1e6_m_per_s": 1.08, "states_of_both_spins_at_fermi_level_per_eV_per_atom": 0.3, "electron_phonon_coupling_lambda": 0.14, "transport_electron_phonon_coupling": 0.14, "phonon_energy_below_which_half_of_the_transport_coupling_lies_meV": 18, "phonon_energy_below_which_half_of_the_resistivity_at_77K_lies_meV": 17}, "measured": ["Measured on Cu (Fm-3m): electron–phonon coupling constant 0.13 (average over Fermi surface).", "Measured on Cu (Fm-3m): plasma energy 9.04 eV (unscreened Drude value).", "Measured on Cu (phase not stated): plasma energy 8.8 eV (Drude model parameter).", "Measured on Cu (Fm-3m): plasma energy 8.9 eV.", "Measured on Cu (Fm-3m): plasma energy 9.3 eV (bulk, Drude parameter).", "Measured on Cu (Fm-3m): plasma energy 8.8 eV (Drude fit to optical data).", "Measured on Cu (Fm-3m): plasma energy 9.3 eV (optical constants).", "Measured on Cu (Fm-3m): plasma energy 8.4 eV (300 K, infrared Drude fit).", "Measured on Cu (Fm-3m): resistivity 1.67 μΩ cm (293 K, bulk).", "Measured on Cu (Fm-3m): resistivity 1.673 μΩ cm (293 K).", "Measured on Cu (fcc, Fm-3m): resistivity 1.7 μΩ cm (bulk).", "Measured on Cu (fcc, Fm-3m): resistivity 1.72 μΩ cm (293 K).", "Measured on Cu (cubic, Fm-3m): resistivity 1.68 μΩ cm (293 K).", "Measured on Cu (fcc, Fm-3m): resistivity 1.69 μΩ cm.", "Measured on Cu (fcc, Fm-3m): resistivity 1.7 μΩ cm (298 K).", "Measured on Cu (fcc, Fm-3m): resistivity 1.75 μΩ cm."], "ground_state": {"method": "r²SCAN", "program": "dft", "energy_above_hull_meV_per_atom": 4, "magnetic_order": "none"}, "notes_on_the_results": {"notes": ["In μΩ cm, the resistivity is 1207 times the transport coupling, λ_tr, over the square of the plasma energy in eV, times 0.95 for how fully 300 K excites the phonons, and times 0.96 for the rest: the current favours the states that scatter least, and the bands change within kT of the Fermi level. The rise with temperature and the value at 77 K are by Ziman's formula, which at 77 K lay 10 to 80% above the full Boltzmann equation in our tests.", "The wire is a square one along a, the best of three directions at right angles, whose walls scatter every electron diffusely. Wires in other directions may differ: in our two tests on cubic metals, they gave up to 7% more in NiAl, and about twice as much in ReO₃.", "The mean free path isn't scaled to the converged plasma energy, and its convergence with the mesh for the Fermi surface wasn't checked. With an eighth of the points on the mesh for the Fermi surface, the resistivity comes out 1% lower, and changes by up to 2% along single directions, and the wire's differs by 1%. The full mesh's density of states is within 3% of the converged one. The phonons' own mesh wasn't refined. At q = (0.5, 0, 0) and q = (0.5, 0, 0.5) in the reciprocal axes of the cell that is given, where a distortion would double the primitive cell, the phonons are merely interpolated, so an instability there could be missed.", "The remaining notes are on the crystal's structure and ground state.", "r²SCAN puts another form of this element lower, and its energy above the hull is measured from that."]}, "run_times": {"this_property": ["r²SCAN single point (4 atoms, 243 k-points): 7 s on 4 vCPUs (Intel Xeon).", "r²SCAN relaxation (4 atoms, 1,125 k-points, 7 steps): 16 s on 4 vCPUs (Intel Xeon).", "r²SCAN relaxation (4 atoms, 5,408 k-points, 5 steps): 9 s on 16 vCPUs (AMD EPYC).", "r²SCAN DFPT electron–phonon coupling with its ground state, Boltzmann resistivity and Eliashberg equations (4 atoms, 1,350 k-points, 50-point q-mesh, 25,600-point fine k- and q-mesh): 20 min on 60 vCPUs (Intel Xeon).", "Together these used 20 vCPU-hours."]}}